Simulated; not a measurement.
{"material": "amorphous Si₃N₄", "defect": "Si in place of N", "method": "These results are calculated by density functional theory, in the hybrid HSE06 unless a key names another functional. The film is modelled by 6 periodic cells, with no surface, which were chosen from 32 for a low energy, a wide gap and few dangling bonds. First learned NEP potentials quenched them from the melt at about 20 K/ps and a chosen density, with springs against gas molecules, and the learned PET-MAD-S 1.6 annealed those. r²SCAN then aged each by keeping whichever of over 100 local disturbances lowered it, and r²SCAN+rVV10 relaxed it to zero stress. Plain r²SCAN then relaxed its atoms once more. Each site is a random N atom of a cell. The film only relaxes about the defect, and isn't melted or annealed with it, so an impurity that was there during growth may be bonded otherwise. Our plane-wave PAW DFT code relaxed each charge at fixed volume and spin, first in r²SCAN (500 eV) from distorted starts and from the neighbouring charges' structures, and then in HSE06 (450 eV) from the best of those, at Γ. Spin–orbit coupling and zero-point motion are left out. Charged cells have Kumagai and Oba's correction, and vertical levels that of Gake et al., both in our own code, with the film's dielectric constants from perturbation theory in r²SCAN, at Γ in one to three of its cells.", "known_error": "In our tests, mostly on vacancies, H and main-group guests in oxides and nitrides, a site's thermodynamic level in HSE06 moved by 0.05 eV in VASP at the same structures (root mean square), by 0.2 in a cell four times as large, and by 0.2 with 60% more starts, which moved a mean of six sites by 0.1. Most hardly moved, and a few by 1 eV or more. Those starts moved HSE06's vertical levels by 0.4 eV, and formation energies in both HSE06 and r²SCAN by 0.2, apart from two sites in Si₃N₄. Where we compared them, HSE06's gaps of such cells lay from about 1.5 eV under measured ones (SiO₂ and AlN) to about 1 over (Nb₂O₅), so whether a level near an edge is in a real film's gap isn't settled.", "check_against_measurements": "We found no measured level of an identified defect in an amorphous nitride. In HSE06, eleven vertical levels in amorphous oxides were 0.9 eV from measured absorption, photoemission and detrapping energies (root mean square), which misses our bar of 0.6, though an absorption also has the attraction that these leave out. The error in a change was 1.2 eV, against 2.1 for predicting none. HSE06's thermodynamic levels in two silicate glasses failed against redox potentials in melts: under 80% of pairs were in order, and changes were worse than predicting none. A melt compensates each charge and these cells don't, and the errors follow the defect's charge, by about 1 eV for each unit.", "warnings": ["Some of these results are doubtful; see the notes after them."], "definitions": "A level is the Fermi level at which two relaxed charges are equal in energy, whatever barrier lies between them. A vertical level keeps the atoms of its first charge, and has no attraction between electron and hole. Each method's edges are its own highest filled and lowest empty levels of the same cell with nothing added. They can be tail states, and they and the film's own traps can lie on the miscoordinated atoms that a fast quench leaves. U is the level at which a charge gains an electron less that at which it loses one. It is given only at sites where every carrier is on or beside the defect, so its mean needn't be the difference of the mean levels. A carrier counts as spread if under about half of it lies in a sphere of 15 atoms' volume. So small a cell can't hold a shallow, hydrogen-like state. A state with no unpaired electron is spin-restricted. Each method has its own state of each charge, which is the lowest that it found, except that one with a spread carrier has to be 0.7 eV lower to count, and one with a carrier trapped elsewhere 0.5 eV. Charges that weren't tried can be lower, as the film itself can trap further carriers. A bond is any contact within 0.45 Å of the covalent radii's sum that no third atom bridges at over 80°. Formation energies have the Fermi level at the method's own valence edge, and exchange atoms with Si and N₂ molecules. They leave out what the glass itself gained, where undoing the defect shows a gain. An atom's spin or share is that in its Voronoi cell.", "charges_tried": ["+2", "+1", "0", "−1"], "site": "4 of 6", "place_angstrom": [9.86, 2.35, 6.88], "bonds_of_the_N_that_was_there_in_r2scan": "Si at 1.68, Si at 1.72, Si at 1.81 Å", "the_host_cells_atoms_by_number_of_bonds_in_r2scan": {"N": {"2": 3, "3": 56, "4": 5}, "Si": {"4": 46, "5": 2}}, "structure_before_relaxing_made_from_the_r2scan_host": {"lattice_angstrom": [[10.895, -0.11, -0.23], [-0.111, 10.593, 0.037], [-0.231, 0.037, 10.568]], "positions_angstrom": {"N1": [8.18, 4.23, 0.93], "N2": [6.52, 0.1, 9.46], "N3": [7.82, 9.2, 4.79], "N4": [3.16, 2.53, 0.58], "N5": [0.16, 4.86, 8.09], "N6": [5.73, 0.32, 6.84], "N7": [5.23, 3.56, 2.25], "N8": [5.9, 0.13, 4.06], "N9": [1.57, 10.33, 7.78], "N10": [7.11, 6.58, 0.59], "N11": [5.29, 4.15, 7.15], "N12": [2.09, 9.65, 10.44], "N13": [7.27, 9.54, 2.02], "N14": [4.32, 7.58, 6.56], "N15": [3.23, 3.65, 5.17], "N16": [2.48, 4.24, 2.72], "N17": [7.47, 2.34, 8.16], "N18": [1.25, 0.19, 2.22], "N19": [9.54, 6.27, 9.98], "N20": [8.59, 1.46, 0.4], "N21": [4.88, 6.47, 9.06], "N22": [1.02, 7.09, 6.51], "N23": [9.58, 3.28, 4.01], "N24": [4.81, 5.26, 4.49], "N25": [6.9, 1.74, 2.34], "N26": [1.92, 1.7, 6.45], "N27": [6.91, 8.38, 7.76], "N28": [8.71, 10.39, 7.96], "N29": [4.51, 9.2, 8.72], "N30": [4.66, 8.19, 0.63], "N31": [4.71, 6.1, 1.79], "N32": [8.92, 7.16, 2.11], "N33": [7.29, 5.13, 8.63], "N34": [2.18, 9.92, 4.8], "N35": [9.76, 3.53, 9.56], "N36": [10.87, 2.75, 1.55], "N37": [7.17, 5.26, 3.31], "N38": [8.37, 8.78, 10.25], "N39": [5.85, 2.62, 10.38], "N40": [7.79, 4.11, 5.99], "N41": [1.22, 1.8, 4.05], "N42": [1.27, 2.48, 8.97], "N43": [5.33, 8.03, 3.6], "N44": [9.33, 7.93, 6.5], "N45": [3.6, 4.05, 9.38], "N46": [-0.28, 8.82, 8.97], "N47": [2.66, 8.55, 2.48], "N48": [1.31, 4.8, 0.21], "N49": [10.42, 10.21, 5.78], "N50": [2.99, 6.85, 4.39], "N51": [9.47, 0.51, 3.03], "N52": [5.72, 2.46, 4.88], "N53": [2.82, 5.52, 7.28], "N54": [0.02, 5.5, 2.73], "N55": [2.38, 7.81, 8.79], "N56": [3.78, 1.49, 3.0], "N57": [8.13, 1.24, 5.53], "N58": [3.88, 1.31, 8.79], "N59": [9.49, 5.95, 4.81], "N60": [0.95, 4.51, 5.32], "N61": [0.29, 7.95, 4.06], "N62": [0.25, 8.2, 1.18], "N63": [6.75, 6.78, 5.57], "Si64": [7.53, 9.54, 8.91], "Si65": [2.08, 3.61, 10.06], "Si66": [6.29, 0.96, 5.51], "Si67": [5.5, 5.11, 2.94], "Si68": [5.27, 7.87, 7.98], "Si69": [10.62, 7.15, 2.35], "Si70": [8.03, 5.71, 1.96], "Si71": [4.94, 7.01, 5.02], "Si72": [5.34, 6.65, 0.23], "Si73": [1.35, 0.1, 6.06], "Si74": [7.65, 8.09, 6.18], "Si75": [7.79, 5.53, 4.99], "Si76": [4.2, 5.05, 8.19], "Si77": [5.13, 0.16, 8.33], "Si78": [10.46, 7.28, 5.35], "Si79": [6.63, 3.06, 1.33], "Si80": [-0.21, 3.17, 8.38], "Si81": [4.85, 3.74, 5.55], "Si82": [8.1, 0.59, 1.91], "Si83": [1.75, 2.88, 5.28], "Si84": [2.38, 0.58, 3.5], "Si85": [2.02, 8.28, 4.08], "Si86": [7.11, 1.65, 9.69], "Si87": [3.44, 8.7, 9.91], "Si88": [10.62, 5.05, 9.49], "Si89": [6.99, 3.97, 7.55], "Si90": [8.9, 2.9, 5.45], "Si91": [9.89, 9.35, 7.28], "Si92": [9.53, 2.9, 0.5], "Si93": [7.93, 5.56, 10.0], "Si94": [7.91, 8.21, 1.15], "Si95": [9.12, -0.08, 4.68], "Si96": [0.98, 4.37, 1.87], "Si97": [1.35, 9.15, 8.96], "Si98": [4.19, 7.75, 2.26], "Si99": [2.68, 7.22, 7.19], "Si100": [3.54, 2.98, 2.14], "Si101": [11.0, 1.32, 2.58], "Si102": [2.93, 5.1, 4.26], "Si103": [5.48, 1.63, 3.37], "Si104": [6.51, 9.3, 3.63], "Si105": [1.56, 9.36, 1.39], "Si106": [1.18, 5.39, 6.84], "Si107": [2.27, 1.35, 8.1], "Si108": [10.42, 4.69, 4.07], "Si109": [8.53, 1.32, 7.27], "Si110": [9.9, 7.98, 10.1], "Si111": [4.21, 2.55, 9.93], "Si112": [9.86, 2.35, 6.88]}}, "gap_in_hse06_ev": 4.14, "gap_in_r2scan_ev": 3.26, "levels": [{"charges": "+2/+1", "above_valence_edge_in_hse06_ev": 0.92, "below_conduction_edge_in_hse06_ev": 3.22, "above_valence_edge_in_r2scan_ev": 0.33}, {"charges": "+1/0", "above_valence_edge_in_hse06_ev": 2.8, "below_conduction_edge_in_hse06_ev": 1.34, "above_valence_edge_in_r2scan_ev": 2.1}, {"charges": "0/−1", "above_valence_edge_in_hse06_ev": 2.55, "below_conduction_edge_in_hse06_ev": 1.59, "above_valence_edge_in_r2scan_ev": 1.86}, {"charges": "+1/−1", "above_valence_edge_in_hse06_ev": 2.67, "below_conduction_edge_in_hse06_ev": 1.47, "above_valence_edge_in_r2scan_ev": 1.98}], "vertical_levels": [{"from_charge": "+2", "to_charge": "+1", "above_valence_edge_in_hse06_ev": 2.31, "below_conduction_edge_in_hse06_ev": 1.83}, {"from_charge": "+1", "to_charge": "+2", "above_valence_edge_in_hse06_ev": -0.24, "below_conduction_edge_in_hse06_ev": 4.38, "notes_on_hse06": ["Here it lies within the valence band."]}, {"from_charge": "0", "to_charge": "+1", "above_valence_edge_in_hse06_ev": 1.38, "below_conduction_edge_in_hse06_ev": 2.76}, {"from_charge": "0", "to_charge": "−1", "above_valence_edge_in_hse06_ev": 3.72, "below_conduction_edge_in_hse06_ev": 0.42}, {"from_charge": "−1", "to_charge": "0", "above_valence_edge_in_hse06_ev": 1.17, "below_conduction_edge_in_hse06_ev": 2.97}], "u_by_charge_in_hse06_ev": {"+1": 1.88, "0": -0.25}, "states_in_hse06": [{"charge": "+2", "unpaired_electrons": 1, "carriers": "on or beside the defect", "lowest_of_the_charges_tried_at_fermi_levels": "below 0.92 eV", "formation_energy_in_r2scan_ev": 4.07, "correction_included_in_hse06_ev": 0.97, "bonds_of_the_added_Si": "N at 1.91, Si at 2.24, Si at 2.28 Å", "new_bonds_between_anions": ["N49–Si112 at 1.91 Å"], "atoms_with_most_spin": [{"atom": "Si112", "spin": 0.47}, {"atom": "N26", "spin": 0.14, "from_the_added_atom_angstrom": 2.6, "bonds": "Si at 1.72, Si at 1.73, Si at 1.74 Å"}], "unpaired_electrons_tried_in_either_method": [1, 3], "starts": {"HSE06": 1, "r²SCAN": 12}, "largest_force_ev_per_angstrom": 0.025, "relaxed_positions_of_atoms_that_moved_over_0.15_angstrom": {"N5": [0.14, 4.71, 8.1], "N6": [6.04, 0.43, 6.94], "N8": [5.72, 0.09, 4.0], "N23": [9.31, 3.44, 3.79], "N26": [2.07, 1.69, 6.47], "N42": [1.4, 2.43, 9.09], "N44": [9.39, 8.13, 6.39], "N49": [10.36, 10.64, 5.93], "N52": [5.56, 2.43, 4.88], "N57": [7.94, 1.24, 5.46], "Si66": [6.12, 0.93, 5.38], "Si80": [-0.12, 3.0, 8.55], "Si90": [8.69, 2.89, 5.22], "Si109": [7.67, 0.99, 7.23], "Si112": [10.41, 1.9, 6.35]}}, {"charge": "+1", "unpaired_electrons": 0, "carriers": "on or beside the defect", "lowest_of_the_charges_tried_at_fermi_levels": "above 0.92 eV and below 2.67 eV", "formation_energy_in_r2scan_ev": 4.4, "correction_included_in_hse06_ev": 0.31, "bonds_of_the_added_Si": "N at 1.95, Si at 2.22, Si at 2.26, Si at 2.36 Å", "new_bonds_between_anions": ["N49–Si112 at 1.95 Å"], "unpaired_electrons_tried_in_either_method": [0, 2], "starts": {"HSE06": 1, "r²SCAN": 20}, "largest_force_ev_per_angstrom": 0.033, "relaxed_positions_of_atoms_that_moved_over_0.15_angstrom": {"N5": [0.13, 4.72, 8.04], "N6": [6.07, 0.43, 6.95], "N8": [5.73, 0.1, 4.01], "N15": [3.1, 3.69, 5.28], "N23": [9.36, 3.47, 3.81], "N26": [2.42, 1.5, 6.4], "N42": [1.45, 2.45, 8.99], "N44": [9.41, 8.18, 6.38], "N49": [10.41, 10.69, 5.91], "N52": [5.55, 2.44, 4.88], "N57": [7.96, 1.26, 5.46], "N60": [0.97, 4.69, 5.16], "Si66": [6.13, 0.95, 5.39], "Si73": [1.57, 0.05, 6.06], "Si80": [-0.11, 2.99, 8.5], "Si83": [1.66, 2.77, 5.45], "Si90": [8.73, 2.93, 5.24], "Si91": [9.92, 9.52, 7.32], "Si102": [2.68, 5.07, 4.33], "Si109": [7.7, 1.01, 7.23], "Si112": [10.54, 2.01, 6.25]}}, {"charge": "0", "unpaired_electrons": 1, "carriers": "on or beside the defect", "formation_energy_in_r2scan_ev": 6.49, "bonds_of_the_added_Si": "Si at 2.15, Si at 2.20, Si at 2.30 Å", "atoms_with_most_spin": [{"atom": "Si112", "spin": 0.55}, {"atom": "N49", "spin": 0.12, "from_the_added_atom_angstrom": 2.7, "bonds": "Si at 1.80, Si at 1.82, Si at 1.82 Å"}], "unpaired_electrons_tried_in_either_method": [1], "starts": {"HSE06": 1, "r²SCAN": 14}, "largest_force_ev_per_angstrom": 0.037, "relaxed_positions_of_atoms_that_moved_over_0.15_angstrom": {"N6": [6.12, 0.45, 6.95], "N15": [3.08, 3.68, 5.3], "N23": [9.36, 3.47, 3.77], "N26": [2.39, 1.44, 6.38], "N42": [1.46, 2.49, 8.98], "N52": [5.56, 2.42, 4.88], "N60": [0.97, 4.81, 5.13], "Si66": [6.2, 0.95, 5.38], "Si73": [1.48, 0.0, 6.07], "Si80": [-0.08, 3.12, 8.51], "Si83": [1.68, 2.73, 5.47], "Si90": [8.74, 2.95, 5.21], "Si102": [2.67, 5.07, 4.35], "Si109": [7.78, 1.0, 7.21], "Si112": [10.54, 2.29, 6.28]}}, {"charge": "−1", "unpaired_electrons": 0, "lowest_of_the_charges_tried_at_fermi_levels": "above 2.67 eV", "formation_energy_in_r2scan_ev": 8.35, "correction_included_in_hse06_ev": 0.07, "bonds_of_the_added_Si": "Si at 2.12, Si at 2.22, Si at 2.22, Si at 2.41 Å", "unpaired_electrons_tried_in_either_method": [0], "starts": {"HSE06": 1, "r²SCAN": 10}, "largest_force_ev_per_angstrom": 0.036, "relaxed_positions_of_atoms_that_moved_over_0.15_angstrom": {"N5": [0.27, 5.01, 8.22], "N15": [3.12, 3.65, 5.31], "N17": [7.61, 2.37, 8.09], "N23": [9.34, 3.48, 3.74], "N26": [2.28, 1.5, 6.41], "N40": [7.62, 4.15, 5.88], "N42": [1.42, 2.54, 9.0], "N60": [0.96, 4.67, 5.23], "Si80": [-0.07, 3.29, 8.5], "Si83": [1.65, 2.78, 5.45], "Si90": [8.68, 2.99, 5.18], "Si102": [2.77, 5.06, 4.37], "Si109": [8.66, 1.32, 7.18], "Si112": [10.45, 2.35, 6.36]}}], "notes_on_the_results": {"warnings": ["In Si₃N₄, in both HSE06 and r²SCAN, a longer search lowered a few sites of defects in place of N by 2 eV or more, as the network rebonded about them, so these formation energies are the least settled."]}}